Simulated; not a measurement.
{"step": "AlH(CH3)2Cl* → AlH(CH3)2* + Cl*", "face": "γ-TiAl(110)", "about": "Part of a network of reactions for the thermal atomic layer deposition of TiAl on itself. The slab was cut from the crystal at rev-vdW-DF2's lattice (a = 2.808, c = 4.064 Å), and is 8.4 Å thick, with its lowest 57% of atoms held and Al outermost. Its indices are those of the usual four-atom cell, whose a is √2 times that one. In rev-vdW-DF2 it had the lowest surface energy, by only 1 to 3%, of 8 endings of 5 low-index faces that aren't polar, each in its smallest cell, at chemical potentials midway between those of the film's equilibria with its two neighbouring solids. In rev-vdW-DF2's tests of this slab with Cl, CO and an adatom, a finer k-mesh than the energies' moved an energy of adsorption by up to 0.02 eV (1.3%), a wider cell (where the site was the same) by 0.02 eV (1.4%), and more held layers by 0.09 eV (6.0%), where the percentages are of those energies' mean size. The film is taken to be this form of the crystal, though it may grow in another, or be amorphous. The clean slab has no moment in rev-vdW-DF2, but r²SCAN+rVV10 has a magnetic state that is 5 meV an atom lower, which isn't used.", "method": "Plane-wave PAW DFT in our DFT code. rev-vdW-DF2 made the structures and vibrations, from starts that learned potentials proposed, and r²SCAN+rVV10, optB88-vdW and RPBE are single points on those structures. optB88-vdW is close kin to rev-vdW-DF2, so their agreement shows little, and RPBE has no dispersion, so it binds large fragments too weakly. A star marks what is adsorbed. Each fragment is alone in its cell on a clean face, where a film that grows is crowded and rough. Energies are electronic, with no zero-point energy unless they say so. The slab is Al48Ti36, with its lowest 48 atoms held, in a cell of 1.37 nm² by 27.5 Å, with a dipole correction. Its k-mesh is 2×2 shifted for structures and 3×3 for energies, which are extrapolated from a Gaussian smearing of 0.2 eV. Each energy had a search for lower electronic states. rev-vdW-DF2's also tested for a magnet, and the other methods have spin only where it found one. Reactants and products are each at their lowest found, and apart, from runs that aren't among those timed here. For a metal complex that any cycle doses, a whole silane, H2, O2, O3 and N2O, that is only among the forms in which it lands from the gas.", "search": "The learned potential PET-MAD began 36 scans and 80 guesses with the bonds half made, and refined the lowest.", "known_errors": ["Against 9 binding energies of H, O and small molecules on Ru, Rh and Ir, derived from measurements, the mean absolute error was 0.33 eV (29% of the mean size) in rev-vdW-DF2, 0.49 (43%) in r²SCAN+rVV10, 0.33 (29%) in optB88-vdW and 0.29 (25%) in RPBE. In rev-vdW-DF2, all of them were too strong. RPBE's error is mostly that of NH₃ and two alkanes, which it binds too weakly or not at all. In rev-vdW-DF2, 7 differences between them of over 0.2 eV (0.61 on average) were 25% off, and 100% had the right sign. So rev-vdW-DF2 missed our pass mark (0.2 eV and 25%, with differences under 50% off and 85% right in sign). Trends between faces are barely tested. No measured case had a halogen, a precursor or a large ligand, or was on Mo or a compound.", "In all 26 whole reactions that were checked against tabulated enthalpies (of metal halides, carbonyls and RuO₄), all four methods put the way from the gaseous precursor to the film too far uphill, by a mean 1.6 to 1.9 eV a molecule (47% to 57% of the mean size). Their spread doesn't show this error, and how it's shared among the steps is unknown.", "A random 162 steps were searched again on PET-MAD alone, about three times as hard and from another seed. In rev-vdW-DF2 its top was over 0.1 eV lower (about 14% of a typical barrier) in 24, and that much higher in 11. Only 10 of the lower ones were converged saddles that lead to the products, and those were at most 0.5 eV lower.", "As a test of the program alone, VASP made r²SCAN+rVV10 single points on the same structures for 1099 steps of smaller fragments without spin. Its barriers differed from our DFT code's by a mean 0.004 eV (0.6% of their mean size), and by at most 0.03."], "outcome": "Its barrier is unknown, which doesn't show that the step is slow. The search with the potential found no path from these reactants to these products.", "reaction_energy_eV": {"rev-vdW-DF2": 0.12, "r²SCAN+rVV10": 0.24, "optB88-vdW": 0.11, "RPBE": 0.04, "range": "0.20 eV, 157% of their mean size (0.13 eV without RPBE)", "signs": "agree"}, "notes_on_the_results": {"doubts": ["AlH(CH3)2Cl* is 0.19 eV higher in rev-vdW-DF2 in the lowest pose found with no bond past the usual limit."]}, "run_times": ["a search for a fragment's poses with the learned potential PET-MAD (95 atoms): 694 s on 16 vCPUs (AMD EPYC).", "a search for a step's saddles with the learned potential PET-MAD (95 atoms): 2,856 s on 16 vCPUs (AMD EPYC)."]}